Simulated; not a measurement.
{"formula": "Sr2AlNbO6", "space_group": "Fm-3m", "property": "the electronic and static permittivities, Born charges and optical vibrations at Γ", "method": {"name": "the dielectric response, starting from the crystal as relaxed in PBE0", "program": "our DFT code", "run_in": "PBE0", "as_run": ["Our DFT code calculated the response to a field and the vibrations at Γ by perturbation theory in PBE0, for the relaxed crystal."], "by_quantity": ["birefringence: PBE0, of the electrons alone, at long wavelengths; in size", "refractive index: PBE0, of the electrons alone, at long wavelengths"], "in_general": "Perturbation theory gives the electronic permittivity and, except in most magnets, the Born charges. Where it can't take the ground state's functional, another stands in. Harmonic vibrations give the ions' part. Against measurements, r²SCAN's electronic permittivity was typically 5% off (HSE06's 2%), at worst 31% high or 66% low, and the top frequency 3%. Across 120 crystals, r²SCAN's static permittivity was typically 4% off below 20, and 21% above. Our DFT code gives the electrons' response and force constants. A repeat uses VASP. Our own scripts take slopes where runs give only forces or Berry phases, impose symmetry and sum rules, find the modes, and apply Gonze and Lee's formulas."}, "notes": ["Our DFT code calculated the response to a field and the vibrations at Γ by perturbation theory in PBE0, for the relaxed crystal."], "structure": {"cell": {"a": 7.77}, "sites": [["Sr", "8c", 0.25, 0.25, 0.25], ["Al", "4a", 0, 0, 0], ["Nb", "4b", 0.5, 0.5, 0.5], ["O", "24e", 0.2463, 0, 0]], "relaxed_in": "PBE0", "starting_structure": "a calculated one from the Materials Cloud three-dimensional crystals database, as copied in the data set Massive Atomic Diversity"}, "values": {"electronic_permittivity": 4.0, "static_permittivity": 26.9, "refractive_index": 2.001, "birefringence": 0, "lowest_optical_vibration_at_Γ_in_cm⁻¹": 51, "highest_vibration_at_Γ_without_the_longitudinal_shift_in_cm⁻¹": 864, "highest_vibration_at_Γ_with_the_longitudinal_shift_in_cm⁻¹": 864}, "notes_on_the_results": {"notes": ["Electronic permittivity ε∞, with the ions held: 4.00. Well below the gap and above the vibrations, the mean gives a refractive index of 2.001.", "Born charges in e, as means over directions: Sr +2.55, Al +4.04, Nb +6.26, O −2.57 (principal values −3.89, −1.91 and −1.91).", "Static permittivity, with the ions free and the cell held: 26.9. Of the 22.9 that the ions add to the mean, 11.1 comes from the vibration at 148 cm⁻¹ (kinetic energy 54% Sr, 31% O and 12% Nb) and 10.2 from that at 305 cm⁻¹ (46% O and 43% Nb). The polar vibrations' mean frequency, weighted by what each adds and taken over inverse squares, is 192 cm⁻¹.", "Optical vibrations at Γ, without the longitudinal shift, in cm⁻¹: 51 (×3), 140 (×3), 148* (×3), 287 (×3), 305* (×3), 437* (×3), 468 (×3), 547 (×2), 636* (×3), 864. Those marked * are infrared-active. The lowest one's kinetic energy is 100% O, and the highest one's 100% O. With the field that a long polar wave brings, the polar vibrations reach 791 cm⁻¹ at most, so the highest frequency is still the 864 of one that isn't polar."]}, "run_times": {"this_calculation": ["Our DFT code, PBE0 DFPT Γ-point phonons with their ground state (10 atoms, 5×5×5 k-mesh): 4.7 min on 16 vCPUs (AMD EPYC).", "Our DFT code, PBE0 single point (10 atoms, 3×3×3 k-mesh): 14 s on 16 vCPUs (AMD EPYC).", "Our DFT code, PBE0 DFPT permittivity and Born charges with their ground state, 2 runs (10 atoms): 13 s (3×3×3 k-mesh) and 31 s (5×5×5 k-mesh) on 16 vCPUs (AMD EPYC).", "Together these used 91 vCPU-minutes."]}}